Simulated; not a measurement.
{"formula": "MgNi2As2", "space_group": "C2/m", "property": "band gap", "method": {"name": "HSE06, without phonons or spin–orbit coupling", "program": "dft", "known_error": "In our tests HSE06 closed several narrow gaps, of up to 0.3 eV, and an optical one of 0.75 eV. A zero can also be false where the real crystal has a lower symmetry."}, "structure": {"cell": {"a": 5.245, "b": 6.249, "c": 5.158, "beta": 114.62}, "sites": [["Mg", "2a", 0, 0, 0], ["Ni", "4h", 0, 0.2056, 0.5], ["As", "4i", 0.3994, 0, 0.7313]], "relaxed_in": "r²SCAN", "starting_structure": "a calculated one from the Alexandria database"}, "values": {"band_gap_eV": 0.0}, "ground_state": {"method": "r²SCAN", "program": "dft", "energy_above_hull_meV_per_atom": 121, "band_gap_eV": 0.0, "magnetic_order": "none"}, "run_times": {"this_property": ["HSE06 single point with band energies (5 atoms, 180 k-points, bands at 12 k-points): 15 s on 16 vCPUs (AMD EPYC)."]}}